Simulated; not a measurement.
{"formula": "BaPb2As2", "space_group": "R-3m", "property": "optical response and colour of a metal", "method": {"name": "r²SCAN+rVV10", "program": "dft", "known_error": "In our tests on 21 metals, its reflectance near 633 nm missed the measured one by 4 percentage points in the median, but by 19 to 28 in copper, TiN and AuAl₂, and in an earlier test by 38 in VN."}, "notes": ["The spectrum is that of independent particles, without local fields or spin–orbit coupling. The free electrons' damping isn't calculated, but taken as 0.1 eV. The transitions between bands are smeared by 0.1 eV, and their lifetimes, which would smooth peaks and dips, are left out.", "A reflectance is a flat surface's at normal incidence, and the colour is that of its mirror reflection in daylight. They and ε are means over polarisations. The film is free-standing and has that mean ε, and the sunlight is AM1.5G. The sphere is far smaller than the wavelength, and a value for a range is a mean over photon energy.", "Local fields would change ε most for light polarised perpendicular to its layers.", "The remaining notes are on the crystal's structure and ground state.", "The ground state's two gaps alone don't show whether spin–orbit coupling has inverted the bands."], "caution": "Some of these results are doubtful; see the notes after them.", "structure": {"cell": {"a": 4.374, "c": 28.648}, "sites": [["Ba", "3a", 0, 0, 0], ["Pb", "6c", 0, 0, 0.2124], ["As", "6c", 0, 0, 0.4057]], "relaxed_in": "r²SCAN+rVV10", "starting_structure": "a calculated one, made by putting other elements into a structure from the Materials Project or the Crystallography Open Database and relaxing it with the learned potential PET-OMat"}, "values": {"unscreened_plasma_energy_of_free_electrons_eV": null, "polarisation_of_plasmon_and_onset": "none, as they are those of the mean ε", "lowest_plasmon_eV": null, "interband_onset_eV": null, "reflectance_percent": {"450 nm": 51, "550 nm": 45, "633 nm": 43, "650 nm": 43}, "permittivity_at_633_nm": {"ε1": 20, "ε2": 11}, "interband_ε2": {"0.5 eV": 1.7, "0.75 eV": 2.0, "1 eV": 1.9, "1.25 eV": 4.3, "1.5 eV": 7.6, "2 eV": 11, "3 eV": 26, "5 eV": 4.6}, "colour_CIELAB": {"L*": 73, "a*": 0, "b*": -6, "C*": 6}, "sunlight_absorbed_by_an_opaque_piece_percent": 56, "daylight_through_a_10_nm_film_percent": 25, "width_of_hyperbolic_range_eV": 0.0, "absorption_of_a_small_sphere_in_water_um2_per_um3": {"400 to 700 nm": 5.8, "700 to 1350 nm": 1.4}, "mean_interband_ε2_from_800_to_2500_nm": 3.4}, "ground_state": {"method": "r²SCAN+rVV10", "program": "dft", "energy_above_hull_meV_per_atom": 0, "magnetic_order": "none"}, "notes_on_the_results": {"notes": ["In this method it is a semimetal, whose few free carriers depend on how the Fermi level is smeared. Their plasma energy comes out about 0.2 eV (0.2 across c and 0.1 along c), which is too rough to count as a value, and the plasmon gets none either.", "Up to 8 eV, the mean ε₂ of the transitions between bands has a local peak of 26 at 3.0 eV. It is already over 1 at 0.3 eV, the lowest energy that is looked at, so no onset is given.", "At 633 nm, depending on the polarisation, it reflects 47% across c and 37% along c, a contrast of 10 points.", "The absorption of a small sphere of it in water has no strong, clear peak between 0.5 and 5 eV, but rises to 79 μm² per μm³ by 5 eV. The sphere's plasmon needs ε₁ near −3.5 and a small ε₂.", "From 3.26 eV to 3.96 eV, ε₁ is negative for one polarisation and positive for another. But to count as hyperbolic it has to be larger in size than ε₂ in both, and no such range is 0.05 eV wide. Within that stretch it comes nearest at 3.65 eV, where ε is −6.2 + 23i across c and 6.6 + 25i along c.", "The remaining notes are on the crystal's structure and ground state.", "The ground state's bands, in r²SCAN+rVV10, touch or overlap only slightly, and that functional can close a real gap."]}, "run_times": {"this_property": ["r²SCAN+rVV10 single point with independent-particle optics (5 atoms, 400 k-points, 82 bands, k·p interpolation between the k-points): 43 s on 4 vCPUs (Intel Xeon)."]}}